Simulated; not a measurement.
{"formula": "Cs3AsO4", "space_group": "Pnma", "property": "electronic permittivity and Born charges", "method": {"name": "HSE06 perturbation theory, with the ions held, on the structure from r²SCAN", "program": "dft", "known_error": "In our tests of HSE06 on 19 crystals without moments, the electronic permittivity was typically 2% from the measured one, and at worst 35% too low."}, "notes": ["The indices and the reflectance, at normal incidence, hold well below the gap and above the vibrations, and the polarisability is by Clausius and Mossotti's relation. A single permittivity is a mean over directions, and the single index and the reflectance follow from the mean electronic permittivity. The principal indices are listed lowest first, and the birefringence is their spread.", "Tensors have x along a and y in the plane of a and b, and a Born tensor is that of the atom at its site's listed position, with a row for each direction of the field. An element's sites are numbered in the structure's order.", "The structure's stability wasn't tested in HSE06.", "The remaining notes are on the crystal's structure and ground state.", "The gap in r²SCAN is typically 20 to 30% too narrow, by our tests."], "structure": {"cell": {"a": 12.536, "b": 9.062, "c": 6.63}, "sites": [["Cs", "4c", 0.0755, 0.25, 0.1423], ["Cs", "8d", 0.1451, 0.0071, 0.6882], ["As", "4c", 0.3871, 0.25, 0.7738], ["O", "4c", 0.2713, 0.25, 0.909], ["O", "4c", 0.4909, 0.25, 0.9404], ["O", "8d", 0.1069, 0.5953, 0.1291]], "relaxed_in": "r²SCAN", "starting_structure": "a measured one from the Crystallography Open Database"}, "values": {"electronic_permittivity": 2.67, "refractive_index": 1.63, "principal_refractive_indices": [1.632, 1.633, 1.635], "birefringence": 0.003, "reflectance_below_the_gap": 0.058, "electronic_polarisability_Å3_per_formula_unit": 16.1, "electronic_permittivity_tensor": [[2.67, 0, 0], [0, 2.67, 0], [0, 0, 2.66]], "born_charges_e": [{"site": "Cs1", "mean": 1.39, "tensor": [[1.36, 0, -0.21], [0, 1.43, 0], [-0.13, 0, 1.39]]}, {"site": "Cs2", "mean": 1.32, "tensor": [[1.37, 0.01, 0.04], [0.03, 1.32, 0.14], [0.02, 0.18, 1.28]]}, {"site": "As", "mean": 3.04, "tensor": [[3.06, 0, -0.11], [0, 3.05, 0], [-0.06, 0, 3.01]]}, {"site": "O1", "mean": -1.82, "tensor": [[-2.27, 0, 0.42], [0, -1.54, 0], [0.41, 0, -1.66]]}, {"site": "O2", "mean": -1.79, "tensor": [[-2.0, 0, -0.45], [0, -1.49, 0], [-0.42, 0, -1.89]]}, {"site": "O3", "mean": -1.73, "tensor": [[-1.45, 0.02, -0.1], [0.04, -2.05, -0.5], [-0.08, -0.51, -1.71]]}]}, "ground_state": {"method": "r²SCAN", "program": "dft", "energy_above_hull_meV_per_atom": 0, "magnetic_order": "none"}, "run_times": {"this_property": ["HSE06 single point (32 atoms, 4 k-points): 19 s on 16 vCPUs (AMD EPYC).", "HSE06 DFPT permittivity and Born charges with their ground state (32 atoms, 4 k-points): 11 min on 32 vCPUs (AMD EPYC).", "Together these used 6.1 vCPU-hours."]}}